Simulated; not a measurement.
{"series": "Ions by the loss of all but tBu from tert-butyl halides, in the gas", "what_changes": "the halogen", "about": "These values are gathered from the members' own records, and the series may have further members that aren't given here. A pair of members is compared in the methods that have both. The methods disagree on it if two put it in opposite orders, each by more than any stated margin, and it's otherwise too close to tell if one is within that margin. Signs are counted likewise. A percentage is null where the mean size is within the margin. Agreement between methods doesn't show that they're right.", "quantities": [{"quantity": "the threshold at 0 K of dissociative attachment, with the electron on what is lost, in eV", "methods_and_checks": ["A threshold is the least energy that an electron has to bring for the parts at rest, with no barrier or resonance calculated, and a negative one means that the step gives out energy. Single points in PySCF, in a triple-zeta basis with diffuse functions (quadruple zeta for CCSD(T)), on ωB97X-D3(BJ) structures, with a shared spin–orbit shift and, unless the value is vertical, zero-point energy. A member may never have been made. Each ion has the lowest form that any start reached. Other isomers weren't searched for, and may lie lower. Thresholds of attachment aren't checked against measurements."], "members": [{"member": "e⁻ + tBuF → tBu + F⁻", "ωB97M-V": 1.64, "PBE0-D3(BJ)": 1.53, "r²SCAN-D4": 1.46, "B2GP-PLYP-D3(BJ)": 1.51, "CCSD(T)": 1.63}, {"member": "e⁻ + tBuCl → tBu + Cl⁻", "ωB97M-V": 0.02, "PBE0-D3(BJ)": -0.06, "r²SCAN-D4": -0.19, "B2GP-PLYP-D3(BJ)": 0.0, "CCSD(T)": 0.09}, {"member": "e⁻ + tBuBr → tBu + Br⁻", "ωB97M-V": -0.34, "PBE0-D3(BJ)": -0.42, "r²SCAN-D4": -0.56, "B2GP-PLYP-D3(BJ)": -0.34, "CCSD(T)": -0.28}, {"member": "e⁻ + tBuI → tBu + I⁻", "ωB97M-V": -0.71, "PBE0-D3(BJ)": -0.77, "r²SCAN-D4": -0.93, "B2GP-PLYP-D3(BJ)": -0.66, "CCSD(T)": -0.64}], "agreement": {"margin": 0.05, "all methods": {"on_each_member's_sign": {"agree": 3, "disagree": 1}, "on_each_pair's_order": {"agree": 6, "disagree": 0}}, "PBE0-D3(BJ) against ωB97M-V": {"on_each_member's_sign": {"agree": 3, "disagree": 0, "too_close_to_tell": 1}, "on_each_pair's_order": {"agree": 6, "disagree": 0}, "mean_difference": -0.0825, "mean_absolute_difference_as_percent_of_the_mean_size": 12.2, "mean_absolute_difference_in_changes_between_members_as_percent_of_their_mean_size": 2.0}, "r²SCAN-D4 against ωB97M-V": {"on_each_member's_sign": {"agree": 3, "disagree": 0, "too_close_to_tell": 1}, "on_each_pair's_order": {"agree": 6, "disagree": 0}, "mean_difference": -0.208, "mean_absolute_difference_as_percent_of_the_mean_size": 30.6, "mean_absolute_difference_in_changes_between_members_as_percent_of_their_mean_size": 1.8}, "B2GP-PLYP-D3(BJ) against ωB97M-V": {"on_each_member's_sign": {"agree": 3, "disagree": 0, "too_close_to_tell": 1}, "on_each_pair's_order": {"agree": 6, "disagree": 0}, "mean_difference": -0.025, "mean_absolute_difference_as_percent_of_the_mean_size": 7.4, "mean_absolute_difference_in_changes_between_members_as_percent_of_their_mean_size": 7.6}, "CCSD(T) against ωB97M-V": {"on_each_member's_sign": {"agree": 3, "disagree": 0, "too_close_to_tell": 1}, "on_each_pair's_order": {"agree": 6, "disagree": 0}, "mean_difference": 0.0475, "mean_absolute_difference_as_percent_of_the_mean_size": 7.7, "mean_absolute_difference_in_changes_between_members_as_percent_of_their_mean_size": 3.4}}}, {"quantity": "the threshold at 0 K of dissociative ionisation, in eV", "methods_and_checks": ["A threshold is the least energy that an electron has to bring for the parts at rest, with no barrier or resonance calculated, and a negative one means that the step gives out energy. Single points in PySCF, in a triple-zeta basis with diffuse functions (quadruple zeta for CCSD(T)), on ωB97X-D3(BJ) structures, with a shared spin–orbit shift and, unless the value is vertical, zero-point energy. A member may never have been made. Each ion has the lowest form that any start reached. Other isomers weren't searched for, and may lie lower. The check that follows covers only the members that are marked as within it. On 16 measured thresholds of dissociative ionisation (of halomethanes, three hydrides and three carbonyls), ωB97M-V is off by a mean of 0.25 eV (2.1%), which passes the limit of 3% that was set beforehand, as do its trends."], "members": [{"member": "e⁻ + tBuF → tBu⁺ + F + 2 e⁻", "note": "It's within the check.", "ωB97M-V": 11.59, "PBE0-D3(BJ)": 11.49, "r²SCAN-D4": 11.53, "B2GP-PLYP-D3(BJ)": 11.58, "CCSD(T)": 11.78}, {"member": "e⁻ + tBuCl → tBu⁺ + Cl + 2 e⁻", "note": "It's within the check.", "ωB97M-V": 10.22, "PBE0-D3(BJ)": 10.21, "r²SCAN-D4": 10.16, "B2GP-PLYP-D3(BJ)": 10.22, "CCSD(T)": 10.42}, {"member": "e⁻ + tBuBr → tBu⁺ + Br + 2 e⁻", "note": "It's within the check.", "ωB97M-V": 9.51, "PBE0-D3(BJ)": 9.59, "r²SCAN-D4": 9.55, "B2GP-PLYP-D3(BJ)": 9.6, "CCSD(T)": 9.79}, {"member": "e⁻ + tBuI → tBu⁺ + I + 2 e⁻", "note": "It's within the check.", "ωB97M-V": 8.83, "PBE0-D3(BJ)": 8.94, "r²SCAN-D4": 8.85, "B2GP-PLYP-D3(BJ)": 8.97, "CCSD(T)": 9.1}], "agreement": {"margin": 0.05, "all methods": {"on_each_member's_sign": {"agree": 4, "disagree": 0}, "on_each_pair's_order": {"agree": 6, "disagree": 0}}, "PBE0-D3(BJ) against ωB97M-V": {"on_each_member's_sign": {"agree": 4, "disagree": 0}, "on_each_pair's_order": {"agree": 6, "disagree": 0}, "mean_difference": 0.02, "mean_absolute_difference_as_percent_of_the_mean_size": 0.7, "mean_absolute_difference_in_changes_between_members_as_percent_of_their_mean_size": 8.0}, "r²SCAN-D4 against ωB97M-V": {"on_each_member's_sign": {"agree": 4, "disagree": 0}, "on_each_pair's_order": {"agree": 6, "disagree": 0}, "mean_difference": -0.015, "mean_absolute_difference_as_percent_of_the_mean_size": 0.4, "mean_absolute_difference_in_changes_between_members_as_percent_of_their_mean_size": 4.2}, "B2GP-PLYP-D3(BJ) against ωB97M-V": {"on_each_member's_sign": {"agree": 4, "disagree": 0}, "on_each_pair's_order": {"agree": 6, "disagree": 0}, "mean_difference": 0.055, "mean_absolute_difference_as_percent_of_the_mean_size": 0.6, "mean_absolute_difference_in_changes_between_members_as_percent_of_their_mean_size": 6.0}, "CCSD(T) against ωB97M-V": {"on_each_member's_sign": {"agree": 4, "disagree": 0}, "on_each_pair's_order": {"agree": 6, "disagree": 0}, "mean_difference": 0.235, "mean_absolute_difference_as_percent_of_the_mean_size": 2.3, "mean_absolute_difference_in_changes_between_members_as_percent_of_their_mean_size": 3.8}}}, {"quantity": "the threshold at 0 K of dissociative attachment, with the electron on what remains, in eV", "methods_and_checks": ["A threshold is the least energy that an electron has to bring for the parts at rest, with no barrier or resonance calculated, and a negative one means that the step gives out energy. Single points in PySCF, in a triple-zeta basis with diffuse functions (quadruple zeta for CCSD(T)), on ωB97X-D3(BJ) structures, with a shared spin–orbit shift and, unless the value is vertical, zero-point energy. A member may never have been made. Each ion has the lowest form that any start reached. Other isomers weren't searched for, and may lie lower. Thresholds of attachment aren't checked against measurements."], "members": [{"member": "e⁻ + tBuF → tBu⁻ + F", "ωB97M-V": 5.12, "PBE0-D3(BJ)": 4.99, "r²SCAN-D4": 4.98, "B2GP-PLYP-D3(BJ)": 5.01, "CCSD(T)": 4.99}, {"member": "e⁻ + tBuCl → tBu⁻ + Cl", "ωB97M-V": 3.75, "PBE0-D3(BJ)": 3.71, "r²SCAN-D4": 3.61, "B2GP-PLYP-D3(BJ)": 3.65, "CCSD(T)": 3.63}, {"member": "e⁻ + tBuBr → tBu⁻ + Br", "ωB97M-V": 3.03, "PBE0-D3(BJ)": 3.09, "r²SCAN-D4": 3.0, "B2GP-PLYP-D3(BJ)": 3.04, "CCSD(T)": 2.99}, {"member": "e⁻ + tBuI → tBu⁻ + I", "ωB97M-V": 2.35, "PBE0-D3(BJ)": 2.44, "r²SCAN-D4": 2.3, "B2GP-PLYP-D3(BJ)": 2.4, "CCSD(T)": 2.31}], "agreement": {"margin": 0.05, "all methods": {"on_each_member's_sign": {"agree": 4, "disagree": 0}, "on_each_pair's_order": {"agree": 6, "disagree": 0}}, "PBE0-D3(BJ) against ωB97M-V": {"on_each_member's_sign": {"agree": 4, "disagree": 0}, "on_each_pair's_order": {"agree": 6, "disagree": 0}, "mean_difference": -0.005, "mean_absolute_difference_as_percent_of_the_mean_size": 2.2, "mean_absolute_difference_in_changes_between_members_as_percent_of_their_mean_size": 8.4}, "r²SCAN-D4 against ωB97M-V": {"on_each_member's_sign": {"agree": 4, "disagree": 0}, "on_each_pair's_order": {"agree": 6, "disagree": 0}, "mean_difference": -0.09, "mean_absolute_difference_as_percent_of_the_mean_size": 2.5, "mean_absolute_difference_in_changes_between_members_as_percent_of_their_mean_size": 4.7}, "B2GP-PLYP-D3(BJ) against ωB97M-V": {"on_each_member's_sign": {"agree": 4, "disagree": 0}, "on_each_pair's_order": {"agree": 6, "disagree": 0}, "mean_difference": -0.0375, "mean_absolute_difference_as_percent_of_the_mean_size": 1.9, "mean_absolute_difference_in_changes_between_members_as_percent_of_their_mean_size": 6.5}, "CCSD(T) against ωB97M-V": {"on_each_member's_sign": {"agree": 4, "disagree": 0}, "on_each_pair's_order": {"agree": 6, "disagree": 0}, "mean_difference": -0.0825, "mean_absolute_difference_as_percent_of_the_mean_size": 2.3, "mean_absolute_difference_in_changes_between_members_as_percent_of_their_mean_size": 3.9}}}]}